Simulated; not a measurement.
{"formula": "Y2S3", "space_group": "C2/m", "property": "relaxed structure and formation energy", "method": {"name": "r²SCAN+rVV10", "program": "dft"}, "notes": ["A learned potential took the relaxation's first steps, and DFT finished it. No distortion of lower symmetry was looked for, except any that an order of spins or orbitals brings, so the crystal may be unstable against one.", "The hull is built from a list of measured and predicted phases of these elements, in the same method. Most of those were relaxed by a learned potential and then loosely by DFT, which in a few left the potential's cell as it was.", "In our tests the cohesive energies of 22 transition metals missed by 0.4 eV per atom on average, and a compound carries its elements' errors in proportion.", "A label such as Y1 counts that element's sites, in the structure's order.", "The gap in r²SCAN+rVV10 is typically 20 to 30% too narrow, by our tests."], "caution": "Some of these results are doubtful; see the notes after them.", "structure": {"cell": {"a": 6.833, "b": 11.81, "c": 6.717, "beta": 109.54}, "sites": [["Y", "2a", 0, 0, 0], ["Y", "2d", 0, 0.5, 0.5], ["Y", "4g", 0, 0.3304, 0], ["S", "4i", 0.2659, 0, 0.7594], ["S", "8j", 0.2489, 0.3387, 0.7602]], "relaxed_in": "r²SCAN+rVV10", "before_relaxation": {"source": "a calculated one from the Alexandria database", "space_group": "C2/m", "cell": {"a": 6.881, "b": 11.893, "c": 6.788, "beta": 109.52}, "sites": [["Y", "2a", 0, 0, 0], ["Y", "2d", 0, 0.5, 0.5], ["Y", "4g", 0, 0.3309, 0], ["S", "4i", 0.2676, 0, 0.7603], ["S", "8j", 0.2487, 0.3394, 0.7623]]}}, "values": {"formation_energy_eV_per_atom": -2.392, "energy_above_hull_meV_per_atom": 35, "cohesive_energy_eV_per_atom": 5.98, "band_gap_eV": 1.98, "gap_is_direct": false, "least_direct_gap_eV": 2.29, "density_g_per_cm3": 3.56, "volume_Å3_per_atom": 25.54, "magnetic_order": "none", "dimensions_of_bonding": 3, "is_polar": false, "nearest_neighbours_Å": {"Y–S": 2.71}, "neighbours": {"Y1": "6 S (4 at 2.71 and 2 at 2.81 Å) [YS₆ octahedron, angles 86 to 94°]", "Y2": "6 S (2 at 2.73 and 4 at 2.75 Å) [YS₆ octahedron]", "Y3": "6 S (2 at 2.71, 2 at 2.73 and 2 at 2.77 Å) [YS₆ octahedron, angles 86 to 94°]", "S1": "4 Y (3 at 2.73 and 1 at 2.81 Å)", "S2": "4 Y (2 at 2.71, 1 at 2.75 and 1 at 2.77 Å)"}, "shortest_distances_of_other_pairs_Å": {"Y–Y": 3.9}, "lowest_mixture_of_other_formulas": [{"formula": "Y15S22", "space_group": "C2/m", "share_of_atoms": 0.925, "formation_energy_eV_per_atom": -2.417, "structure_is_by_analogy": true}, {"formula": "YS2", "space_group": "P2_1/c", "share_of_atoms": 0.075, "formation_energy_eV_per_atom": -2.037, "structure_is_by_analogy": true}], "energy_above_that_mixture_meV_per_atom": -4}, "measured": ["Measured on Y2S3 (monoclinic, P21/m): band gap 2.58 eV.", "Measured on Y2S3 (P21/m): cohesive energy 5.91 eV per atom (heats of formation).", "Measured on Y2S3 (monoclinic, P21/m): density 3.87 g/cm³ (theoretical density).", "Measured on Y2S3 (monoclinic, P21/m): density 3.91 g/cm³.", "Measured on Y2S3 (P21/m): formation enthalpy -1180 kJ/mol (298 K).", "Measured on Y2S3 (P21/m): formation enthalpy -2.446 eV/atom (298 K).", "Measured on Y2S3 (P21/m): formation enthalpy -1180 kJ/mol, or -2.446 eV/atom (298 K).", "Measured on Y2S3 (P21/m): volume 23.57 Å³/atom (293 K, diffraction)."], "notes_on_the_results": {"notes": ["Through their 6 S, Y1 and Y3 each share edges with 8 Y, and corners with 2 Y (Y–S–Y 176°). Through its 6 S, Y2 shares edges with 6 Y, and corners with 6 Y (Y–S–Y 176°).", "The formation energy is relative to hcp Y (ferromagnetic in r²SCAN+rVV10, unlike the real metal; the moments lower that metal by about 40 meV per Y atom) and orthorhombic S₈.", "The crystal lies 35 meV per atom above another structure of this formula, one from the Materials Project in space group Pnma. That structure has a formation energy of −2.427 eV per atom and 21.4 Å³ per atom, and is listed with 20 atoms in its primitive cell. On its own mesh of k-points, that structure's gap is 0.9 eV in r²SCAN+rVV10 (a full calculation, which looks between those k-points, may find it up to 1 eV narrower, or closed). The Materials Project or the COD lists a sample in that space group.", "Another structure of this formula, a measured one (COD 4030479) in space group P2_1/m, lies 25 meV per atom below the crystal.", "No moments survive from a start with parallel spins.", "The band gap is indirect, from Γ to the zone-boundary point k = (0, 1, 0). The least direct gap lies at the zone-boundary point k = (0, 1, 0). Here k is in the reciprocal axes of the conventional cell."], "on_the_method": {"known_error": "On compounds with a large volume per atom in our tests, it missed measured formation enthalpies by 0.06 eV per atom and volumes by 1.7% on average. Its competing phases and elements may have used any of our builds. Put on one zero, their energies agreed within 0.13 meV per atom in nine of ten, but about one magnetic run in fifty ended in another state."}}, "run_times": {"relaxation_and_ground_state": ["The learned potential PET-MAD, first guess at the structure, which DFT may not use (10 atoms): 14 s on 4 vCPUs (AMD EPYC).", "r²SCAN+rVV10 single point (10 atoms, 36 k-points, spin-polarised): 22 s on 4 vCPUs (Intel Xeon).", "r²SCAN+rVV10 single point (10 atoms, 180 k-points): 4 s on 16 vCPUs (AMD EPYC).", "r²SCAN+rVV10 relaxation (10 atoms, 36 k-points, 4 steps): 3 s on 16 vCPUs (AMD EPYC).", "r²SCAN+rVV10 single point with band energies (10 atoms, 36 k-points, bands at 68 k-points): 4 s on 16 vCPUs (AMD EPYC).", "r²SCAN+rVV10 single point with band energies (10 atoms, 36 k-points, bands at 10 k-points): 17 s on 4 vCPUs (Intel Xeon).", "Together these used 6.5 vCPU-minutes."]}}